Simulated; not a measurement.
{"formula": "CuF2", "space_group": "P2_1/c", "property": "relaxed structure and ground state", "method": {"name": "HSEsol", "program": "dft", "in_general": "The crystal is relaxed with density functional theory in a plane-wave PAW code, using HSEsol, a hybrid of PBEsol with a quarter of exact exchange at short range, with spin. DFT starts from a learned potential's guess (PET-MAD or PET-OMat) where that lies near the starting structure, and from the starting structure too where the guess goes far. A few collinear magnetic orders are tried wherever a moment survives, and the relaxation keeps the starting symmetry unless such an order lowers it. All this is at 0 K, for perfectly ordered crystals, without zero-point energy, spin–orbit coupling, a Hubbard U or long-range dispersion forces. Here r²SCAN relaxes each crystal first and searches its magnetic orders. HSEsol then relaxes it again on a coarser k-mesh, and its energy is corrected to the usual mesh by the change that r²SCAN shows between the two. In HSE06, where we tested it, that leaves an error of about 2 meV per atom in an insulator, and up to 20 in a metal. Where both functionals give a crystal no moments and a gap of over 0.15 eV, and r²SCAN shows that the coarser mesh displaces its structure, that is corrected in the same way.", "caveats": ["HSEsol keeps HSE06's screening length, which HSE06's authors chose partly by its agreement with 13 solids' measured band gaps, and this crystal may have been among them."]}, "structure": {"cell": {"a": 3.303, "b": 4.507, "c": 5.281, "beta": 120.64}, "sites": [["Cu", "2a", 0, 0, 0], ["F", "4e", 0.2496, 0.201, 0.7926]], "relaxed_in": "HSEsol", "starting_structure": "a measured one from the Crystallography Open Database", "before_relaxation": {"space_group": "P2_1/c", "cell": {"a": 3.309, "b": 4.569, "c": 5.362, "beta": 121.11}, "sites": [["Cu", "2a", 0, 0, 0], ["F", "4e", 0.2558, 0.2032, 0.7951]]}}, "values": {"volume_Å3_per_atom": 11.27, "density_g_per_cm3": 4.99, "formation_energy_eV_per_atom": -1.835, "band_gap_eV": 4.54, "least_direct_gap_eV": 4.73, "magnetic_order": "antiferromagnetic", "net_spin_moment_μB_per_formula_unit": 0.0, "largest_atomic_spin_moment_μB": 0.81}, "measured": ["Measured at an unlisted temperature: a = 3.309 Å, b = 4.569 Å, c = 5.362 Å and β = 121.11° (Fischer et al., Journal of Physics and Chemistry of Solids 35, 1683, 1974; COD 1533167). The relaxed volume is 2.5% smaller. In the measured cell, the relaxed fractional coordinates put every atom within 0.02 Å of its measured place."], "notes_on_the_results": {"notes": ["Relaxed CuF₂: space group P2_1/c, 6 atoms in the primitive cell, 11.27 Å³ per atom, 4.99 g/cm³", "Neighbours: Cu has 6 F (2 at 1.89, 2 at 1.90 and 2 at 2.32 Å) [CuF₆ octahedron, uneven bonds, angles 78 to 102°]. F has 3 Cu (1 at 1.89, 1 at 1.90 and 1 at 2.32 Å, the nearest two 132° apart). The shortest Cu–Cu distance is 3.30 Å.", "The strongest bonds, judged by their lengths, form a three-dimensional network, which would be layers without the Cu–F bonds of 2.32 Å or more.", "Formation energy: −1.835 eV per atom, from fcc Cu (space group Fm-3m) and F₂ molecules.", "Magnetism: antiferromagnetic, with no net moment. Spins are opposed in all of the Cu–Cu pairs at 3.30 Å and in all at 3.47 Å. The spins form alternating (1 0 −2) layers, 2.5 Å apart. The moments within atomic spheres, whose radii are about 0.4 of each atom's shortest bond and so grow with it, are Cu ±0.81 μB. r²SCAN searched the magnetic orders from 11 collinear starts, and its best with opposed spins was then relaxed in HSEsol, as were parallel spins. In HSEsol it lies 19.5 meV per Cu below them. In r²SCAN itself, the best order with opposed spins lies 27 meV per Cu below parallel spins.", "r²SCAN had relaxed the crystal to 11.48 Å³ per atom.", "Band gap (HSEsol): 4.54 eV, indirect. The least direct gap is 4.73 eV. That is in the zone of the magnetic cell, which is twice as large as the crystal's primitive cell and folds its bands. On this structure r²SCAN's gap is 1.37 eV, and its least direct gap is 1.57 eV."]}, "run_times": {"this_calculation": ["r²SCAN single point, 20 runs: from 4 s (6 atoms, 96 k-points, spin-polarised) to 19 s (12 atoms, 80 k-points, spin-polarised, light settings) on 4 vCPUs, summing to 3.5 min.", "r²SCAN single point, 2 runs (12 atoms, spin-polarised): 5 s (96 k-points, light settings) and 6 s (294 k-points) on 16 vCPUs.", "r²SCAN relaxation, 4 runs (spin-polarised): from 7 s (12 atoms, 294 k-points, 2 steps) to 13 s (12 atoms, 72 k-points, 5 steps) on 16 vCPUs (Intel Xeon), summing to 42 s.", "HSEsol single point, 4 runs (spin-polarised): from 51 s (6 atoms, 96 k-points) to 66 s (12 atoms, 48 k-points) on 16 vCPUs, summing to 3.8 min.", "PBEsol+U single point, 4 runs (spin-polarised): from 3 s (6 atoms, 40 k-points) to 5 s (12 atoms, 24 k-points) on 4 vCPUs (AMD EPYC), summing to 16 s.", "PBEsol+U search for the lowest filling of the orbitals, 2 runs (spin-polarised, light settings): 8 s (12 atoms, 24 k-points) and 9 s (6 atoms, 40 k-points) on 4 vCPUs (AMD EPYC).", "HSEsol relaxation, 2 runs (spin-polarised): 1.9 min (6 atoms, 96 k-points, 6 steps) and 14 min (12 atoms, 48 k-points, 8 steps) on 16 vCPUs.", "r²SCAN single point with band energies, 2 runs (12 atoms, 294 k-points, spin-polarised): 8 s (bands at 15 k-points) and 11 s (bands at 153 k-points) on 16 vCPUs (AMD EPYC).", "HSEsol single point with band energies (12 atoms, 75 k-points, bands at 4 k-points, spin-polarised): 1.9 min on 16 vCPUs (AMD EPYC).", "Together these used 6.4 vCPU-hours."]}}